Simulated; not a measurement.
{"formula": "ZrOs", "space_group": "Pm-3m", "property": "Raman spectrum", "method": {"name": "harmonic modes at Γ, from force constants by perturbation theory in r²SCAN", "program": "The DFT code, with our own scripts for the modes and their symmetries", "known_error": "In our tests on 8 metals, half of 23 measured Raman lines were met within 2.1%, but three were 13 to 15% off."}, "notes": ["The k-points can move a metal's low modes far: in our tests a denser mesh raised one by half in one metal, and made a large imaginary one real in another.", "The values leave out spin–orbit coupling."], "structure": {"cell": {"a": 3.273}, "sites": [["Zr", "1a", 0, 0, 0], ["Os", "1b", 0.5, 0.5, 0.5]], "relaxed_in": "r²SCAN", "starting_structure": "a measured one from the Crystallography Open Database"}, "values": {"lines_allowed_by_symmetry": 0, "strongest_line_cm-1": null, "strongest_line_percent_of_area": null, "strongest_line_efficiency_1e-9_per_cm_per_sr": 0, "total_efficiency_1e-9_per_cm_per_sr": 0, "lines": [], "optical_modes_by_where_symmetry_allows_them": {"infrared": "T1u"}}, "ground_state": {"method": "r²SCAN", "program": "dft", "energy_above_hull_meV_per_atom": 0, "magnetic_order": "none"}, "notes_on_the_results": {"notes": ["There is no first-order Raman line. Weaker scattering by pairs of phonons isn't calculated.", "A separate calculation of its harmonic spectrum, by frozen waves, found no imaginary mode at its own wavevectors."]}, "run_times": {"this_property": ["r²SCAN DFPT Γ-point phonons with their ground state (2 atoms, 5,488 k-points): 35 s on 16 vCPUs (Intel Xeon)."]}}